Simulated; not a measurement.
{"formula": "CoP", "space_group": "Pnma", "property": "relaxed structure and ground state", "method": {"name": "rev-vdW-DF2", "program": "VASP 6.6.1", "in_general": "The crystal is relaxed with density functional theory in VASP, a plane-wave PAW code, using rev-vdW-DF2, a nonlocal van der Waals functional, with spin. DFT starts from a learned potential's guess (PET-MAD or PET-OMat) where that lies near the starting structure, and from the starting structure too where the guess goes far. A few collinear magnetic orders are tried wherever a moment survives, and the relaxation keeps the starting symmetry unless such an order lowers it. All this is at 0 K, for perfectly ordered crystals, without zero-point energy, spin–orbit coupling or a Hubbard U. VASP gives the energies, forces and stresses, and our own optimiser moves the atoms and the cell, with the stress corrected for the finite cutoff."}, "structure": {"cell": {"a": 5.057, "b": 3.263, "c": 5.523}, "sites": [["Co", "4c", 0.0002, 0.25, 0.1966], ["P", "4c", 0.1927, 0.25, 0.5831]], "relaxed_in": "rev-vdW-DF2", "starting_structure": "a measured one from the Crystallography Open Database", "before_relaxation": {"space_group": "Pnma", "cell": {"a": 5.076, "b": 3.281, "c": 5.599}, "sites": [["Co", "4c", 0.005, 0.25, 0.2], ["P", "4c", 0.19, 0.25, 0.57]]}}, "values": {"volume_Å3_per_atom": 11.39, "density_g_per_cm3": 6.55, "formation_energy_eV_per_atom": -0.617, "band_gap_eV": 0.0, "magnetic_order": "none"}, "measured": ["Measured at an unlisted temperature: a = 5.076 Å, b = 3.281 Å and c = 5.599 Å (Wyckoff, Crystal Structures, volume 1, 1963; COD 9008928). The relaxed volume is 2.3% smaller. In the measured cell, the relaxed fractional coordinates put every atom within 0.08 Å of its measured place."], "notes_on_the_results": {"notes": ["Relaxed CoP: space group Pnma, 8 atoms in the primitive cell, 11.39 Å³ per atom, 6.55 g/cm³", "Neighbours: Co has 6 P at 2.19 to 2.35 Å and 4 Co (2 at 2.60 and 2 at 2.72 Å) [CoP₆ octahedron, angles 72 to 106°]. P has 6 Co at 2.19 to 2.35 Å.", "Formation energy: −0.617 eV per atom, from ferromagnetic hcp Co (space group P6_3/mmc) and black P (space group Cmce; measured enthalpies usually start from red P or else from white P, which lies higher).", "Magnetism: no moments. No lower state came from starting with parallel or opposed spins.", "Band gap (rev-vdW-DF2): none, so it is a metal. The density of states at the Fermi level, averaged over about 0.1 eV, is 0.52 per eV per atom."]}, "run_times": {"this_calculation": ["VASP, rev-vdW-DF2 single point, 9 runs (8 atoms): from 29 s (54 k-points, spin-polarised, light settings) to 98 s (240 k-points, spin-polarised, light settings) on 16 vCPUs, summing to 11 min.", "VASP, rev-vdW-DF2 single point, 2 runs (16 atoms, 120 k-points, spin-polarised, light settings): 1.8 to 2.5 min each on 32 vCPUs.", "The learned potential PET-OMat, finite-difference Hessian to precondition DFT's relaxation, 2 runs (8 atoms): 9 to 13 s each on 4 vCPUs (Intel Xeon).", "VASP, rev-vdW-DF2 relaxation, 2 runs (8 atoms, 3 steps): 1.9 min (224 k-points) and 3.3 min (504 k-points) on 16 vCPUs (Intel Xeon).", "VASP, rev-vdW-DF2 single point with band energies (8 atoms, 504 k-points, bands at 225 k-points): 2.4 min on 16 vCPUs (Intel Xeon).", "Together these used 7.2 vCPU-hours."]}}